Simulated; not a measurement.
{"formula": "Pr2GaSbO7", "space_group": "Imma", "property": "refractive index and optical absorption", "method": {"name": "r²SCAN by independent particles, moved to HSE06's gap, without excitons, local fields, phonons or spin–orbit coupling", "program": "our DFT code", "known_error": "We have no test with 4f electrons held in the core, and in our tests on 54 other crystals with direct gaps over 1.2 eV, it missed the refractive index measured below the gap by 3% on average."}, "notes": ["If p, d or f levels of Sb form a band edge, spin–orbit coupling mixes them, which can brighten a weak or forbidden transition, though not one that parity forbids, and can shrink the spread between polarisations. The 4f electrons of Pr are held in the core, so every transition from or to them is missing, and the real crystal can absorb light below these onsets.", "The onsets share the error of HSE06's gap. In our tests on six semiconductors with 4f electrons in the core, HSE06's gap was narrower than the measured one, mostly an edge of absorption, by 0.35 eV on average and by up to 0.6.", "The remaining notes are on the crystal's structure and ground state.", "Pr is calculated as trivalent, with its 4f electrons held in the core, so their moment and levels are left out. Its PAW file is pslibrary's, regenerated with an added f projector that was set by agreement with VASP.", "Pr's filled 4f level can really lie above the anions' bands, and narrow the gap greatly.", "The gap in r²SCAN is usually too narrow, unless a real 4f level lies inside it.", "The ground state's values with spin–orbit coupling are our DFT code's without it, plus the changes that VASP finds in r²SCAN, since our DFT code can't add it with our PAW files that hold 4f electrons in the core."], "structure": {"cell": {"a": 7.357, "b": 7.472, "c": 10.481}, "sites": [["Pr", "4a", 0, 0, 0], ["Pr", "4c", 0.25, 0.25, 0.25], ["Ga", "4d", 0.25, 0.25, 0.75], ["Sb", "4b", 0, 0, 0.5], ["O", "4e", 0, 0.25, 0.1252], ["O", "4e", 0, 0.25, 0.4249], ["O", "4e", 0, 0.25, 0.827], ["O", "16j", 0.1984, 0.0439, 0.6245]], "relaxed_in": "r²SCAN", "starting_structure": "a guess, made by putting other elements into another crystal's structure, and relaxing or resizing it with learned potentials"}, "values": {"refractive_index_at_long_wavelengths": 2.0, "electronic_permittivity": 3.98, "refractive_index_at_589_nm": 2.03, "refractive_index_at_589_nm_by_polarisation": {"along a": 2.05, "along b": 2.02, "along c": 2.03}, "birefringence_at_long_wavelengths": 0.027, "birefringence_at_589_nm": 0.028, "abbe_number": 37, "onset_of_direct_absorption_at_1_per_μm_eV": 4.21, "onset_above_band_gap_eV": 0.3, "onset_of_direct_absorption_at_10_per_μm_eV": 5.26, "direct_absorption_at_589_nm_per_μm": 0, "efficiency_of_an_ideal_solar_cell_0.5_μm_thick_by_direct_absorption_percent": 0.0}, "ground_state": {"method": "r²SCAN", "program": "our DFT code", "energy_above_hull_meV_per_atom": 18, "magnetic_order_without_4f_moments": "none"}, "notes_on_the_results": {"notes": ["Every transition is moved up by 0.91 eV, which makes the least direct gap 3.96 eV, as in HSE06. The band gap in HSE06 is 3.92 eV, and without phonons nothing is absorbed between the two.", "The transition across r²SCAN's least direct gap, at Γ, is weak: its Kane energy 2|p|²/m is 0.88 eV, as a mean over polarisations (0.00 along a, 2.7 along b and 0.00 along c). That is summed over the 2 transitions within about 0.03 eV of the lowest. The first transition at that point whose mean Kane energy is 1 eV or more lies 0.66 eV higher.", "Some polarisation reaches 1 per μm at 3.98 eV, and at 4.60 eV all of them do, a spread of 0.62 eV. By axis, it is first reached at 4.60 eV along a, 3.98 eV along b and 4.29 eV along c.", "Up to 11 eV, the mean ε₂, smoothed by 0.1 eV, has a peak of 5.4 at 9.2 eV."]}, "run_times": {"this_property": ["Our DFT code, HSE06 single point with band energies (22 atoms, 3×3×3 k-mesh, bands at 6 k-points): 2.4 min on 16 vCPUs (Intel Xeon).", "Our DFT code, r²SCAN single point with independent-particle optics (22 atoms, 4×4×4 k-mesh, 176 bands, k·p interpolation between the k-points): 2.2 min on 4 vCPUs (Intel Xeon).", "Our DFT code, r²SCAN single point with independent-particle optics (22 atoms, 4×4×4 k-mesh, 1 k-point for the optics, 54 empty bands): 43 s on 4 vCPUs (Intel Xeon).", "Together these used 51 vCPU-minutes."]}}